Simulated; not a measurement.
{"formula": "LaCoGe3", "space_group": "I4mm", "property": "sound speeds, the Debye temperature, and rough estimates of the thermal conductivity", "method": {"name": "Christoffel's equation for sound, starting from the crystal as relaxed in MS2", "program": "VASP 6.6.1", "run_in": "MS2", "by_quantity": ["Debye temperature, longitudinal speed of sound, transverse speed of sound: MS2, from the elastic constants"], "in_general": "The elastic constants, from strained cells in the ground state's own method, give the speeds and the Debye temperature. Cahill's model gives the conductivity of a glass, and Slack's formula a rough one for the crystal, with no scattering calculated and the anharmonicity guessed from Poisson's ratio. In our test on 51 measured crystals, with r²SCAN's elastic constants, Slack's was typically off by a factor of 2.6, either way. The ground state's own program gives the stresses. Our own scripts fit the elastic constants to them, and apply the published formulas."}, "values": {"longitudinal_sound_speed_of_a_polycrystal_in_km/s": 5.0, "shear_sound_speed_of_a_polycrystal_in_km/s": 2.86, "Debye_mean_of_the_sound_speeds_in_km/s": 3.17, "highest_sound_speed_in_any_direction_in_km/s": 5.11, "lowest_sound_speed_in_any_direction_in_km/s": 2.75, "acoustic_impedance_of_a_polycrystal_in_MRayl": 38.2, "Debye_temperature_from_the_elastic_constants_in_K": 360, "least_lattice_thermal_conductivity_at_300_K_by_Cahill's_model_in_W/(m_K)": 0.79, "lattice_thermal_conductivity_at_300_K_by_Slack's_formula_in_W/(m_K)": null}, "structure": {"cell": {"a": 4.306, "c": 9.74}, "sites": [["La", "2a", 0, 0, 0], ["Co", "2a", 0, 0, 0.3337], ["Ge", "2a", 0, 0, 0.5671], ["Ge", "4b", 0, 0.5, 0.2421]], "relaxed_in": "MS2", "starting_structure": "a measured one from the Crystallography Open Database"}, "notes_on_the_results": {"notes": ["Sound, from the elastic constants by VASP's MS2: in a polycrystal 5.00 km/s lengthwise and 2.86 in shear, from a bulk modulus of 108 GPa, a shear modulus of 62.4 GPa and a density of 7.64 g/cm³. Its acoustic impedance is 38.2 MRayl.", "The three waves' speeds in km/s are 5.11, 2.95 and 2.75 along a; 4.93, 2.75 and 2.75 along c. Over all directions they range from 2.75 to 5.11.", "Debye temperature: 360 K, from a mean speed of 3.17 km/s, which is over the single crystal's directions and weights the slowest waves most.", "Cahill's model gives 0.79 W/(m K) at 300 K for the conductivity that its lattice would have as a glass, which is roughly the least that it could have.", "In MS2 it is a metal, whose electrons carry and scatter heat, so Slack's estimate is left out."]}, "run_times": {"this_calculation": ["The learned potential PET-OMat, finite-difference Hessian to precondition DFT's relaxation, 4 runs (5 atoms): 11 to 12 s each on 4 vCPUs (AMD EPYC), summing to 45 s.", "VASP, MS2 relaxation in a fixed cell for the elastic constants, 4 runs (5 atoms, 16×16×16 k-mesh): from 22 min to 92 min (both of those: 3 steps) on 32 vCPUs, summing to 3.1 h.", "Together these used 101 vCPU-hours."]}}